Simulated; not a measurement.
{"formula": "LaMg4Co", "space_group": "Pmma", "property": "plasma frequency and Fermi velocity", "method": {"name": "r²SCAN", "program": "The DFT code and BoltzTraP2 26.3.1", "known_error": "In our tests on 28 metals, its plasma frequencies missed the measured ones by 13% in the median and were mostly too high, most of all in the magnets Fe and FeSn, at 1.7 and 2.6 times the measured."}, "notes": ["BoltzTraP2 interpolated the bands from 2358 irreducible k-points. The sums over the Fermi surface are at 300 K, without spin–orbit coupling. The plasma frequency is Drude's, unscreened. All electrons are taken to have one mean free path λ, which isn't calculated. Correlations that make electrons heavier are left out.", "The remaining notes are on the crystal's structure and ground state.", "r²SCAN puts the magnetic metals Cr, Fe and Co too low in energy beside many of their compounds, so one that has been made can seem unstable, most of all where that element is among its competing phases."], "values": {"plasma_frequency_eV": 3.25, "rms_fermi_velocity_1e5_m_per_s": 4.48, "resistivity_times_mean_free_path_1e-16_ohm_m2": 22.4, "lowest_plasma_frequency_eV": 2.82, "highest_plasma_frequency_eV": 3.87, "resistivity_times_mean_free_path_along_best_axis_1e-16_ohm_m2": 16.5, "resistivity_times_mean_free_path_along_worst_axis_1e-16_ohm_m2": 29.1}, "structure": {"cell": {"a": 8.185, "b": 4.617, "c": 7.195}, "sites": [["La", "2e", 0.25, 0, 0.4427], ["Mg", "2a", 0, 0, 0], ["Mg", "2f", 0.25, 0.5, 0.0421], ["Mg", "4j", 0.0601, 0.5, 0.7086], ["Co", "2e", 0.25, 0, 0.7543]], "relaxed_in": "r²SCAN", "starting_structure": "a calculated one from the Alexandria database"}, "ground_state": {"method": "r²SCAN", "program": "dft", "energy_above_hull_meV_per_atom": 100, "magnetic_order": "none"}, "notes_on_the_results": {"notes": ["The plasma frequency is 3.87 eV along b, 2.95 along a and 2.82 along c, with a root mean square of 3.25. On their own k-mesh, these sums have 0.45 states per eV and atom at the Fermi level.", "The resistivity times λ is 16.5 × 10⁻¹⁶ Ω m² along b, 25.5 along a and 29.1 along c, with a harmonic mean of 22.4."]}, "run_times": {"this_property": ["r²SCAN single point with band energies, 10 runs (12 atoms, 168 k-points): from 9 s (bands at 60 k-points) to 48 s (bands at 1,179 k-points) on 16 vCPUs, summing to 4.3 min.", "BoltzTraP2, band interpolation and Boltzmann transport, 5 runs (12 atoms): from 3 s (7 bands, 60 irreducible k-points) to 30 s (8 bands, 2,358 irreducible k-points) on 4 vCPUs (Intel Xeon), summing to 54 s.", "Together these used 72 vCPU-minutes."]}}